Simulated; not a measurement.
{"formula": "Zr(HPO4)2·H2O", "space_group": "P2_1/c", "property": "point defect", "of": {"defect": "Al on Zr's site"}, "method": {"name": "r²SCAN+rVV10 supercell at one k-point, searched from several starting structures in PBEsol, corrected for its size, and set against HSE06's band edges", "program": "VASP 6.6.1, with our DFT code for the band edges and the permittivity, and pydefect 0.10.1 for the correction", "known_error": "Twenty-four acceptors' levels were 0.26 eV from measured ones on average, and mostly too deep; formation energies were 0.5 eV off for Schottky and Frenkel pairs, nearly all in halides, and a like calculation of neutral oxygen vacancies was 0.8 eV off."}, "notes": ["Charges from +1 to −1 were calculated, in a supercell of 128 atoms whose images lie 10.3 Å apart. There, at one mean-value k-point, away from Γ, VASP relaxed eleven defect structures with PBEsol, and then, with r²SCAN+rVV10, the best at each charge that the defect held. A relaxation stops, often at its first step in the second functional, once it is predicted to gain under 4 meV more in the first or 8 meV in the second, and that gain is counted. One that runs out of steps may have up to 50 meV left. The size correction (after Kumagai and Oba) uses a static permittivity of 5.5 to 8.4 by axis.", "Only the nearest neighbours are listed, so longer bonds may be left out.", "The remaining notes are on the crystal's structure and ground state.", "The gap in r²SCAN+rVV10 is typically 20 to 30% too narrow, by our tests."], "caution": "Some of these results are doubtful; see the notes after them.", "structure": {"cell": {"a": 8.9, "b": 5.168, "c": 16.02, "beta": 111.43}, "sites": [["Zr", "4e", 0.24, 0.2455, 0.487], ["H", "4e", 0.1635, 0.0747, 0.2412], ["H", "4e", 0.2012, 0.6153, 0.2521], ["H", "4e", 0.3114, 0.7207, 0.831], ["H", "4e", 0.4251, 0.7374, 0.7307], ["P", "4e", -0.0044, 0.7452, 0.3827], ["P", "4e", 0.4718, 0.7393, 0.6067], ["O", "4e", 0.0504, 0.0251, 0.4017], ["O", "4e", 0.1025, 0.238, 0.2211], ["O", "4e", 0.1149, 0.1637, 0.0686], ["O", "4e", 0.1405, 0.5631, 0.406], ["O", "4e", 0.2642, 0.7258, 0.766], ["O", "4e", 0.3274, 0.5835, 0.0625], ["O", "4e", 0.3785, 0.1633, 0.4091], ["O", "4e", 0.4324, 0.038, 0.0723], ["O", "4e", 0.482, 0.2466, 0.7896]], "relaxed_in": "r²SCAN+rVV10", "starting_structure": "a calculated one from the Materials Project"}, "values": {"stable_charges": null, "transition_levels": null, "formation_energy_with_fermi_level_at_valence_band_top_eV": null, "formation_energy_with_fermi_level_in_mid_gap_eV": null}, "ground_state": {"method": "r²SCAN+rVV10", "program": "our DFT code", "energy_above_hull_meV_per_atom": 0, "magnetic_order": "none"}, "notes_on_the_results": {"notes": ["The perfect crystal gains by a distortion that a defect or a carrier set off in another calculation, so it is probably unstable at 0 K, and these numbers are for the undistorted form.", "The band edges are HSE06's, by our DFT code, 6.8 eV apart. Aligned by the mean electrostatic potential, HSE06's valence-band top lies 0.84 eV below r²SCAN+rVV10's, and its conduction-band bottom 0.43 eV above r²SCAN+rVV10's, whose gap is 5.56 eV with the supercell's settings. Unless it is said below, a deep level stays put while those edges move, so its depth changes by that edge's shift.", "The defect's levels aren't settled, since at a charge of +1 a run didn't finish or didn't settle.", "The study goes on without counting those runs of the defect, so none of the numbers below is settled. As the Fermi level rises through the gap, the defect's charge goes from 0 to −1. (0/−1) lies 2.11 eV above the valence-band top and 4.73 eV below the conduction-band bottom: its hole traps itself on a single O (one with 1 Al and 1 P neighbours). That comes from the closed shell's own orbital, counted from the band edge, which avoids the self-interaction that spreads such a carrier. This level moves with that edge, so HSE06's shift is no part of its depth. A missing state could only deepen the acceptor level.", "At a charge of −1, it has 6 O at 1.87 to 1.97 Å, where Zr had 6 O at 2.06 to 2.09 Å, and 2 H atoms have moved 0.8 to 1.0 Å off their sites. At a charge of 0 the defect has the trapped hole. 79% of its orbital is on one O, with 14% in all on two more O nearby. The first O's bond to P, of 1.49 Å, lengthens by 0.10 Å, and its bond to Al, of 1.89 Å, lengthens by 0.41 Å. The O moves 0.18 Å relative to those neighbours. Farther out, three H at 4.55 to 5.85 Å move most, by 0.35 to 0.42 Å.", "Formation energy, not settled: 0.14 eV with the Fermi level in mid-gap (1.45 eV at the valence-band top and −3.27 eV at the conduction-band bottom), under the conditions of growth that favour the defect most, with chemical potentials, counted from the elements at 0 K, of −7.29 eV for Al and −9.75 eV for Zr, in equilibrium with O₂ gas at 1000 K and 1 bar, solid ZrP₂O₇ (structure by analogy) and solid Al(HPO₄)(H₂PO₄)·H₂O from the Materials Project. Where the energy is below zero, the defect would form until it had moved the Fermi level.", "At a charge of 0 the defect can capture an electron from the conduction-band bottom, which frees 4.73 eV. Its luminescence isn't settled, since its levels aren't, so these numbers are only for information. The atoms then move, by 3.6 amu^½ Å in mass-weighted distance, and give 1.74 eV to phonons, so the emission peaks at 2.99 eV. Of that relaxation, 0.39 eV is the correction for the cell's size, mostly for the ions' polarisation beyond it. The motion and its forces are only those within the cell. By the forces that set off that motion, the phonons' mean energy is 94 meV, and so the Huang–Rhys factor is 18. That makes the band 0.95 eV wide at half its height in the cold, and 0.98 eV at 300 K. The two states' parabolas cross 1.3 eV up, which is the classical barrier to capture without light. Any error in HSE06's gap passes into these energies.", "At a charge of +1 at least one starting structure didn't settle, or rearranged the whole cell, and is left out.", "These further numbers aren't settled. A state at a charge of +1 isn't counted, since this method can't put a further, loosely held hole on the same footing as the trapped first one. If it is counted, then by r²SCAN+rVV10's own states, at +1, 0 and −1, without the trapped one, (+1/0) lies 0.02 eV above the valence-band top. A carrier in a wide orbital is counted from its band edge there, and moves with it from r²SCAN to HSE06. The energy of so spread a hole depends on the cell. At its one k-point, the perfect crystal's highest filled level lies 0.05 eV below the valence-band top.", "The remaining notes are on the crystal's structure and ground state.", "Learned potentials relaxed some other structures of this formula and put them higher, and DFT didn't calculate them, so one may still be lower."]}, "run_times": {"this_property": ["Our DFT code, r²SCAN single point, 2 runs (64 atoms): 8 s (18 k-points) and 14 s (60 k-points) on 16 vCPUs (AMD EPYC).", "Our DFT code, r²SCAN single point with band energies, 3 runs (64 atoms): from 18 s (32 k-points, bands at 4 k-points) to 28 s (18 k-points, bands at 43 k-points) on 16 vCPUs, summing to 67 s.", "Our DFT code, HSE06 single point with band energies (64 atoms, 8 k-points, bands at 1 k-point): 7.8 min on 16 vCPUs (Intel Xeon).", "Our DFT code, r²SCAN DFPT Γ-point phonons, permittivity and Born charges with their ground state (64 atoms, 18 k-points, further k-points of its own for the field's response): 2.4 min on 16 vCPUs (AMD EPYC).", "pydefect, finite-size charge corrections, 18 runs: 2 to 4 s each on 4 vCPUs (AMD EPYC), summing to 53 s.", "Its runs, timed or not, include those on the perfect crystal, and any on an element, but not those behind its hull of competing phases."]}}